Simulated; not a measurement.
{"formula": "La3SiN4F", "space_group": "Pnma", "property": "Bader charges", "method": {"name": "r²SCAN, with Bader's analysis of the density", "program": "our DFT code", "known_error": "In our tests on over 100 crystals, our DFT code's and VASP's mean charges of an element differed by 0.01 e in the median, and by about 0.3 e at most, in perchlorates, where our DFT code's match a calculation with all the electrons."}, "notes": ["Sites are numbered by element in the order of the structure's list, and are given only where an element's atoms differ by 0.05 e or more.", "A Bader charge is not an oxidation state: in a salt it's usually smaller, and in an alloy it also counts how the atoms share the space.", "Our own script averages the atoms' charges, and gives any maximum of the density on a bond between two like atoms of a non-metal or metalloid to those atoms.", "The remaining notes are on the crystal's structure and ground state.", "The gap in r²SCAN is typically 20 to 30% too narrow, by our tests."], "values": {"mean_charges_e": {"La": 1.96, "Si": 3.1, "N": -2.03, "F": -0.85}, "charges_of_unlike_sites_e": {"La1": 1.99, "La2": 1.94}, "mean_basin_volumes_Å3": {"La": 18.6, "Si": 3.2, "N": 15.2, "F": 12.8}}, "structure": {"cell": {"a": 9.936, "b": 7.739, "c": 6.9}, "sites": [["La", "4c", 0.0335, 0.25, 0.0861], ["La", "8d", 0.1624, 0.0253, 0.5995], ["Si", "4c", 0.3935, 0.25, 0.809], ["N", "4c", 0.2232, 0.25, 0.8731], ["N", "4c", 0.4925, 0.25, 0.0199], ["N", "8d", 0.0777, 0.5568, 0.1906], ["F", "4c", 0.2736, 0.25, 0.3378]], "relaxed_in": "r²SCAN", "starting_structure": "a calculated one from the Materials Project"}, "ground_state": {"method": "r²SCAN", "program": "our DFT code", "energy_above_hull_meV_per_atom": 0, "magnetic_order": "none"}, "run_times": {"this_property": ["Our DFT code, r²SCAN single point with Bader charges (36 atoms, 72 k-points): 19 s on 16 vCPUs (AMD EPYC)."]}}